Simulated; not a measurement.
{"material": "amorphous SiO₂/largely crystalline HfO₂ with an oxide layer of 50% Ba and 50% Ga", "family": "dipole layers between amorphous silica and largely crystalline hafnia", "design": {"dopant": "Ga", "codopant": "Ba", "share": 50}, "added_cations_1e14_per_cm2": {"Ba": 3.63, "Ga": 3.63}, "method": "Learned potentials made this structure. NEP89 quenched the two films, and PET-MAD relaxed them, and then, with every mass set to 25 u, melted the middle of the stack at 5000 K, held it at 3200 K for 4.5 ps, cooled it to 1400 K in 9 ps and then to 100 K, and relaxed it. r²SCAN at 500 eV (PAW, Γ point, dipole correction) then relaxed it for up to 12 steps, towards 0.12 eV/Å. Atoms tagged 0 stayed where the potentials put them, and those tagged 2 moved as one body. The undoped stacks' and crystalline oxides' values were calculated beforehand in the DFT code, with the same PAW files. A threshold shift is the vacuum step of a blank, which is the same stack with a layer of HfO₂, less this stack's.", "check_against_measurements": "This method missed its check: for six elements, differences between mean shifts were 0.32 V off, where 0.25 was allowed and predicting no change gives 0.44. That supports a large change's direction, and not its size. The other quantities are unchecked. No measured shift was compared for Ba. No measured shift was compared for Ga.", "limits": "There is no silicon channel, gate metal or fixed charge, and the layer was put at the interface by hand. The potentials have no explicit long-range electrostatics. PET-MAD's energies favour large dipoles more than r²SCAN's do, so it probably exaggerates differences between layers. The slab's free faces can set its gap. The melt's height is fixed by an assumed volume for each oxide, which the added thickness mostly repeats.", "note": "This is one small glass. Its step scatters from glass to glass by 0.6 to 1.2 V, depending on the layer, so only the mean of many is a prediction. A state's shares are as the DFT code divides it among the atoms, and another division would give other shares.", "zero_of_the_shifts": "The blank only adds HfO₂ to HfO₂, which should shift nothing, yet its vacuum step lies 0.26 ± 0.05 V from that of the stack with no layer, for an unknown cause. So the zero of these shifts is unsure by about that much, and those from the blank were mostly more negative than the measured ones.", "threshold_shift_of_all_cells_V": {"mean": -0.695, "standard_error": 0.082, "cells": 128, "mean_from_the_stack_with_no_layer": -0.43}, "r2SCAN": {"vacuum_step_hafnia_less_silica_eV": -1.372, "slab_gap_eV": 3.506, "highest_filled_state_shares": {"O": 0.96, "Si": 0.03, "Hf": 0.0, "Ba": 0.01, "Ga": 0.0}, "lowest_empty_state_shares": {"O": 0.4, "Si": 0.0, "Hf": 0.59, "Ba": 0.0, "Ga": 0.0}, "threshold_shift_V": -0.631, "largest_force_left_eV_per_angstrom": 0.063, "dopants": {"Ba": {"effective_coordination_number": 5.77, "oxygen_bond_angstrom": 2.717, "share_of_its_oxygens_on_Si": 0.86, "share_of_its_oxygens_on_Hf": 0.14}, "Ga": {"effective_coordination_number": 3.93, "oxygen_bond_angstrom": 1.836, "share_of_its_oxygens_on_Si": 0.6, "share_of_its_oxygens_on_Hf": 0.33}}, "Si_O_Si_bridges": 39, "oxygens_on_one_Si": 18, "O_O_bonds": 0}, "structure_from_the_learned_potentials": {"cell_angstrom": [10.5, 10.5, 30.0], "elements": "O O Si O Si Si Si O O O O Si O O O O O O O Si O Si O Si O Si Si O O Si O Si O O O O O Si O O Si O Si Si O O Si O O O O Si Si O O O Si O Si O O O O O O O O Si O Si Si O Hf O O Hf O Hf O O Hf O Hf O O O O O Hf Hf O O Hf O O O O Hf O O Hf O O O O O O O Hf Hf O O O O Hf O Hf O Hf Hf O O Hf Hf Hf O O Hf O O Hf O Hf O O O O Hf O Hf O O O O Ba O O Ga O O O O Ga Ga O Ba Ga Ba Ba O O O", "tags": "011100011011011010010101011011011011110001000101111110110001100010011101221111111222212112211211212112111122122121222221122211212222211122112121111111111111111111", "positions_angstrom": [[1.367, 3.552, 9.314], [3.162, 5.541, 15.7], [6.797, 5.014, 9.864], [8.147, 0.686, 16.879], [2.68, 0.043, 7.519], [1.785, 3.06, 7.817], [7.221, 2.867, 6.202], [4.695, 9.968, 13.155], [9.081, 10.151, 11.143], [1.906, 1.447, 7.75], [5.081, 2.009, 12.955], [4.029, 8.632, 12.588], [5.672, 4.278, 8.906], [8.457, 6.768, 20.924], [5.025, 7.382, 12.847], [3.459, 10.0, 8.865], [3.704, 4.179, 12.918], [0.466, 3.497, 6.892], [2.461, 7.602, 8.844], [3.517, 2.599, 12.665], [6.526, 1.433, 5.801], [1.124, 8.973, 13.452], [8.234, 2.994, 7.555], [7.553, 9.755, 10.871], [9.153, 5.465, 6.825], [6.326, 6.98, 11.949], [1.326, 9.244, 16.29], [6.089, 9.77, 7.035], [7.18, 8.291, 11.507], [5.872, 0.611, 13.016], [8.081, 5.749, 9.143], [0.152, 10.282, 10.801], [0.588, 1.25, 10.352], [5.876, 3.805, 6.415], [2.554, 1.826, 13.674], [0.915, 9.946, 12.184], [5.906, 6.163, 10.62], [1.411, 2.616, 10.7], [10.291, 7.312, 8.138], [7.688, 7.738, 7.613], [4.943, 3.433, 7.726], [1.412, 0.022, 17.246], [8.811, 6.591, 7.946], [9.366, 3.856, 6.672], [3.839, 0.305, 6.371], [3.754, 8.544, 10.99], [5.399, 0.698, 6.767], [6.932, 0.468, 14.263], [0.705, 3.414, 11.865], [9.485, 5.504, 12.622], [2.615, 8.296, 13.274], [1.706, 4.796, 15.926], [8.092, 4.662, 12.551], [5.242, 8.067, 8.825], [7.53, 4.18, 11.06], [2.985, 2.326, 11.098], [3.756, 8.474, 9.396], [8.5, 3.417, 5.283], [6.584, 8.789, 8.202], [6.64, 0.346, 11.621], [0.781, 5.132, 14.607], [1.533, 9.385, 7.222], [3.312, 3.668, 7.516], [7.314, 9.8, 9.251], [0.144, 8.214, 16.581], [0.505, 9.265, 9.615], [5.182, 1.82, 7.958], [9.317, 7.437, 17.052], [7.991, 3.582, 13.693], [6.836, 0.652, 15.908], [1.046, 8.33, 8.401], [1.09, 9.902, 14.786], [8.395, 9.612, 23.183], [4.897, 0.548, 24.71], [6.242, 9.131, 19.002], [1.414, 0.138, 19.29], [1.264, 6.852, 20.417], [4.822, 5.338, 19.157], [6.327, 1.345, 18.868], [4.888, 9.319, 21.118], [10.161, 2.69, 20.57], [10.142, 5.48, 22.901], [1.39, 4.361, 23.187], [3.145, 0.224, 22.898], [3.143, 5.472, 22.892], [3.035, 4.12, 19.168], [10.145, 0.229, 22.89], [1.405, 1.566, 20.783], [1.398, 5.264, 19.162], [6.644, 6.948, 24.283], [1.392, 0.546, 24.711], [8.906, 6.42, 15.846], [4.796, 0.09, 19.55], [1.39, 2.988, 24.661], [10.198, 1.392, 18.921], [5.741, 10.06, 16.428], [4.889, 2.99, 24.665], [8.413, 5.313, 19.507], [3.142, 2.946, 22.705], [5.312, 7.042, 16.781], [6.692, 2.6, 20.647], [8.391, 5.8, 24.717], [3.235, 6.614, 18.689], [1.38, 4.068, 21.068], [6.674, 6.319, 19.148], [10.165, 9.407, 19.059], [10.143, 8.203, 22.704], [6.643, 8.201, 22.7], [6.609, 7.87, 20.598], [10.144, 6.95, 24.289], [4.894, 5.798, 24.706], [4.785, 6.829, 20.743], [10.145, 2.953, 22.703], [8.371, 1.474, 20.571], [3.144, 6.945, 24.28], [3.144, 8.198, 22.696], [10.145, 1.696, 24.285], [6.645, 0.229, 22.893], [6.644, 1.694, 24.288], [3.124, 2.714, 20.595], [3.155, 9.338, 19.153], [8.395, 0.547, 24.711], [1.394, 9.612, 23.182], [3.144, 1.695, 24.289], [10.037, 8.077, 20.559], [5.046, 4.08, 20.823], [8.393, 8.242, 24.656], [3.083, 7.924, 20.544], [4.893, 8.24, 24.654], [8.396, 2.988, 24.658], [4.893, 4.357, 23.186], [6.644, 5.476, 22.895], [8.394, 4.364, 23.188], [2.75, 8.516, 16.235], [8.118, 8.498, 17.295], [8.295, 9.307, 20.858], [1.396, 8.24, 24.655], [4.895, 9.611, 23.182], [4.893, 1.534, 20.978], [8.581, 0.2, 18.882], [1.396, 5.799, 24.712], [1.35, 9.327, 21.026], [6.639, 2.95, 22.708], [10.139, 4.192, 19.193], [10.495, 2.413, 14.131], [7.302, 3.678, 18.938], [7.05, 5.945, 12.947], [6.288, 8.473, 17.217], [1.69, 3.216, 16.094], [8.377, 4.026, 21.128], [1.14, 5.572, 17.237], [0.1, 7.768, 13.516], [6.263, 2.839, 17.682], [9.858, 6.263, 14.283], [3.228, 1.344, 19.002], [5.538, 4.684, 14.782], [3.484, 6.984, 16.795], [3.338, 1.362, 15.994], [1.812, 5.654, 12.142], [9.594, 6.764, 18.561], [6.125, 2.137, 16.025], [5.113, 4.208, 17.518]]}, "structure_after_r2SCAN": {"cell_angstrom": [10.5, 10.5, 30.0], "elements": "O O Si O Si Si Si O O O O Si O O O O O O O Si O Si O Si O Si Si O O Si O Si O O O O O Si O O Si O Si Si O O Si O O O O Si Si O O O Si O Si O O O O O O O O Si O Si Si O Hf O O Hf O Hf O O Hf O Hf O O O O O Hf Hf O O Hf O O O O Hf O O Hf O O O O O O O Hf Hf O O O O Hf O Hf O Hf Hf O O Hf Hf Hf O O Hf O O Hf O Hf O O O O Hf O Hf O O O O Ba O O Ga O O O O Ga Ga O Ba Ga Ba Ba O O O", "tags": "011100011011011010010101011011011011110001000101111110110001100010011101221111111222212112211211212112111122122121222221122211212222211122112121111111111111111111", "positions_angstrom": [[1.367, 3.552, 9.314], [2.842, 5.703, 15.581], [6.778, 5.032, 9.856], [7.813, 0.77, 16.859], [2.68, 0.043, 7.519], [1.785, 3.06, 7.817], [7.221, 2.867, 6.202], [4.665, 10.008, 13.068], [9.056, 10.141, 11.157], [1.906, 1.447, 7.75], [4.99, 2.068, 12.845], [3.975, 8.66, 12.581], [5.672, 4.278, 8.906], [8.04, 6.804, 20.814], [4.967, 7.403, 12.849], [3.459, 10.0, 8.865], [3.502, 4.179, 12.924], [0.466, 3.497, 6.892], [2.461, 7.602, 8.844], [3.403, 2.597, 12.635], [6.526, 1.433, 5.801], [1.057, 8.996, 13.414], [8.234, 2.994, 7.555], [7.523, 9.781, 10.87], [9.153, 5.465, 6.825], [6.271, 7.009, 11.944], [0.988, 9.336, 16.24], [6.089, 9.77, 7.035], [7.117, 8.335, 11.528], [5.796, 0.687, 12.924], [8.081, 5.749, 9.143], [0.114, 10.291, 10.775], [0.513, 1.257, 10.295], [5.876, 3.805, 6.415], [2.464, 1.758, 13.614], [0.914, 9.947, 12.128], [5.893, 6.198, 10.597], [1.336, 2.61, 10.683], [10.291, 7.312, 8.138], [7.688, 7.738, 7.613], [4.943, 3.433, 7.726], [0.973, 0.132, 17.172], [8.811, 6.591, 7.946], [9.366, 3.856, 6.672], [3.839, 0.305, 6.371], [3.702, 8.527, 10.988], [5.399, 0.698, 6.767], [6.829, 0.573, 14.195], [0.6, 3.394, 11.84], [9.358, 5.587, 12.492], [2.581, 8.381, 13.329], [1.47, 4.827, 15.821], [8.009, 4.679, 12.522], [5.242, 8.067, 8.825], [7.456, 4.166, 11.048], [2.901, 2.313, 11.07], [3.756, 8.474, 9.396], [8.5, 3.417, 5.283], [6.584, 8.789, 8.202], [6.611, 0.412, 11.558], [0.524, 5.08, 14.506], [1.533, 9.385, 7.222], [3.312, 3.668, 7.516], [7.314, 9.8, 9.251], [-0.152, 8.265, 16.531], [0.505, 9.265, 9.615], [5.182, 1.82, 7.958], [8.988, 7.496, 16.926], [7.96, 3.614, 13.676], [6.575, 0.747, 15.813], [1.046, 8.33, 8.401], [0.83, 9.953, 14.712], [7.95, 9.62, 23.079], [4.452, 0.555, 24.607], [5.842, 9.187, 18.881], [0.986, 0.194, 19.214], [0.839, 6.895, 20.29], [4.388, 5.378, 19.076], [5.875, 1.41, 18.759], [4.465, 9.338, 21.007], [9.73, 2.739, 20.472], [9.697, 5.487, 22.798], [0.945, 4.368, 23.083], [2.7, 0.232, 22.795], [2.698, 5.479, 22.789], [2.621, 4.181, 19.092], [9.7, 0.237, 22.787], [0.981, 1.61, 20.703], [0.971, 5.3, 19.043], [6.2, 6.955, 24.18], [0.948, 0.554, 24.608], [8.649, 6.506, 15.682], [4.371, 0.136, 19.463], [0.945, 2.996, 24.558], [9.771, 1.447, 18.86], [5.461, 10.143, 16.257], [4.444, 2.997, 24.562], [7.993, 5.363, 19.393], [2.697, 2.953, 22.601], [4.989, 7.144, 16.619], [6.262, 2.644, 20.542], [7.947, 5.807, 24.614], [2.849, 6.685, 18.572], [0.942, 4.103, 20.958], [6.244, 6.362, 19.055], [9.75, 9.452, 18.981], [9.698, 8.21, 22.601], [6.198, 8.208, 22.597], [6.178, 7.9, 20.49], [9.699, 6.957, 24.186], [4.449, 5.806, 24.603], [4.351, 6.856, 20.654], [9.7, 2.961, 22.6], [7.929, 1.51, 20.495], [2.7, 6.952, 24.176], [2.699, 8.205, 22.592], [9.7, 1.704, 24.181], [6.2, 0.236, 22.79], [6.2, 1.702, 24.185], [2.702, 2.748, 20.496], [2.724, 9.395, 19.07], [7.95, 0.554, 24.607], [0.949, 9.619, 23.079], [2.699, 1.702, 24.186], [9.622, 8.107, 20.461], [4.622, 4.107, 20.728], [7.948, 8.249, 24.553], [2.655, 7.964, 20.439], [4.448, 8.247, 24.551], [7.951, 2.996, 24.555], [4.448, 4.364, 23.082], [6.2, 5.483, 22.791], [7.949, 4.371, 23.085], [2.451, 8.685, 16.255], [7.785, 8.553, 17.159], [7.858, 9.337, 20.752], [0.951, 8.247, 24.552], [4.45, 9.618, 23.079], [4.472, 1.557, 20.897], [8.166, 0.235, 18.836], [0.951, 5.806, 24.609], [0.918, 9.357, 20.936], [6.194, 2.957, 22.604], [9.717, 4.244, 19.097], [10.36, 2.388, 14.104], [6.92, 3.711, 18.825], [6.953, 5.944, 12.939], [5.961, 8.562, 17.085], [1.604, 3.256, 15.982], [7.932, 4.069, 21.02], [0.785, 5.54, 17.113], [0.083, 7.747, 13.446], [5.866, 2.9, 17.575], [9.687, 6.3, 14.185], [2.81, 1.396, 18.921], [5.268, 4.83, 14.734], [3.167, 7.106, 16.707], [3.099, 1.268, 15.94], [1.624, 5.672, 12.077], [9.196, 6.792, 18.426], [5.825, 2.218, 15.908], [4.734, 4.286, 17.429]]}, "run_times": ["melt and quench of 2 cells with the learned potential PET-MAD, 64 runs (162 atoms): 2,363 to 5,085 s each on 4 vCPUs (AMD EPYC, Intel Xeon).", "r²SCAN relaxation, 128 runs (162 atoms): 105 to 721 s each on 16 vCPUs (AMD EPYC, Intel Xeon).", "HSE06 single point, 4 runs (162 atoms): 420 to 1,134 s each on 16 vCPUs (AMD EPYC, Intel Xeon)."]}